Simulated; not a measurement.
{"step": "Rh(acac)(CO)2* + H* → Rh(CO)2* + Hacac*", "abbreviations": {"Hacac": "acetylacetone (enol), C5H8O2", "acac": "acetylacetonate, C5H7O2"}, "face": "MnP-type RhSi(011)", "about": "Part of a network of reactions for the thermal atomic layer deposition of RhSi on itself. The slab was cut from the crystal at rev-vdW-DF2's lattice (a = 5.570, b = 3.107, c = 6.393 Å), and is 7.0 Å thick, with its lowest 50% of atoms held and Si outermost. In rev-vdW-DF2 it had the lowest surface energy of 38 endings of 9 low-index faces that aren't polar, each in its smallest cell, at chemical potentials midway between those of the film's equilibria with its two neighbouring solids. In rev-vdW-DF2's tests of this slab with Cl, CO and an adatom, a finer k-mesh than the energies' moved an energy of adsorption by up to 0.02 eV (1.2%), and more held layers by 0.05 eV (3.8%), where the percentages are of those energies' mean size. The film is taken to be this form of the crystal, though it may grow in another, or be amorphous.", "method": "Plane-wave PAW DFT in our DFT code. rev-vdW-DF2 made the structures and vibrations, from starts that learned potentials proposed, and r²SCAN+rVV10, optB88-vdW and RPBE are single points on those structures. optB88-vdW is close kin to rev-vdW-DF2, so their agreement shows little, and RPBE has no dispersion, so it binds large fragments too weakly. A star marks what is adsorbed. Each fragment is alone in its cell on a clean face, where a film that grows is crowded and rough. Energies are electronic, with no zero-point energy unless they say so. The slab is Rh48Si48, with its lowest 48 atoms held, in a cell of 1.58 nm² by 25 Å, with a dipole correction. Its k-mesh is 2×2 shifted for structures and 2×2 shifted for energies, which are extrapolated from a Gaussian smearing of 0.2 eV. Each energy had a search for lower electronic states. rev-vdW-DF2's also tested for a magnet, and the other methods have spin only where it found one. Wavenumbers are with the slab held still, so by the reduced mass the stretch of a bond to one of its atoms is too low, by up to about half where that atom is much the lighter. Reactants and products are each at their lowest found, and apart, from runs that aren't among those timed here. For a metal complex that any cycle doses, a whole silane, H2, O2, O3 and N2O, that is only among the forms in which it lands from the gas. Atoms count as bonded within 1.22 times the sum of their covalent radii plus 0.1 Å, and hollows of different stacking aren't told apart.", "search": "The learned potential PET-MAD began 64 scans, and refined the lowest, which it also tried at 24 other places. Another learned potential climbed from 32 copies of the lowest tops. DFT tried 2 of the lowest paths, and a lower one may exist. Moves between sites and conformers are taken to be faster than the step. One calculator jumped between all these structures, which is the likely cause of any warning on its trajectory's energy.", "known_errors": ["Against 15 barriers of small molecules on Ru, Rh, Ir and NiAl, derived from measurements (three are those of functionals that match molecular beams, one of them RPBE), the mean absolute error was 0.41 eV (46% of the mean size) in rev-vdW-DF2, 0.50 (55%) in r²SCAN+rVV10, 0.35 (39%) in optB88-vdW and 0.16 (18%) in RPBE. On average rev-vdW-DF2 put the 7 from the gas 0.56 eV (77%) too low, the 5 splittings on the surface 0.29 eV (31%) too low and the 3 recombinations 0.28 eV (22%) too high. In rev-vdW-DF2, 29 differences between them of over 0.2 eV (0.87 on average) were 58% off, and 86% had the right sign. So rev-vdW-DF2 missed our pass mark (0.2 eV and 25%, with differences under 50% off and 85% right in sign). RPBE met it. Trends between faces are barely tested. No measured case had a halogen, a precursor or a large ligand, or was on Mo or a silicide.", "In all 26 whole reactions that were checked against tabulated enthalpies (of metal halides, carbonyls and RuO₄), all four methods put the way from the gaseous precursor to the film too far uphill, by a mean 1.6 to 1.9 eV a molecule (47% to 57% of the mean size). Their spread doesn't show this error, and how it's shared among the steps is unknown.", "A random 162 steps were searched again on PET-MAD alone, about three times as hard and from another seed. In rev-vdW-DF2 its top was over 0.1 eV lower (about 14% of a typical barrier) in 24, and that much higher in 11. Only 10 of the lower ones were converged saddles that lead to the products, and those were at most 0.5 eV lower.", "As a test of the program alone, VASP made r²SCAN+rVV10 single points on the same structures for 1099 steps of smaller fragments without spin. Its barriers differed from our DFT code's by a mean 0.004 eV (0.6% of their mean size), and by at most 0.03."], "outcome": "On the lowest proposed path DFT couldn't converge this step's saddle, so the barrier is only an estimate, which may be too high or too low. The top is no stationary point: DFT relaxed it with its reacting coordinates held where PET-MAD's path was highest, and with springs on any other bond within the adsorbate that was about to part. Its distances from the slab were held too, as a first relaxation slid away from that point or was otherwise unsound. ", "reaction_energy_eV": {"rev-vdW-DF2": -0.41, "r²SCAN+rVV10": -0.35, "optB88-vdW": -0.39, "RPBE": -0.5, "range": "0.15 eV, 36% of their mean size (0.06 eV without RPBE)", "signs": "agree"}, "in_rev-vdW-DF2": {"apart": {"Rh(acac)(CO)2*": "Rh to 4 Rh and 2 Si; O to 1 Si; C to 1 Rh (×2)", "H*": "H to 1 Si", "Rh(CO)2*": "Rh to 4 Rh and 2 Si", "Hacac*": "O to 1 Si; C to 1 Si"}, "at_the_top": {"bonds_to_the_slab_Å": {"Rh1–Si(s)": [2.32, 2.52], "Rh1–Rh(s)": [2.73, 2.78, 2.93, 3.06], "O7–Si(s)": [1.8], "O15–Si(s)": [1.72], "C18–Rh(s)": [2.24], "H20–Rh(s)": [1.73]}, "own_bonds_Å": {"C2–C6": 1.49, "C6–O7": 1.34, "C6–C8": 1.39, "C8–C10": 1.41, "C10–C11": 1.49, "C10–O15": 1.31, "Rh1–C16": 1.87, "C16–O17": 1.16, "Rh1–C18": 1.97, "C18–O19": 1.17}, "bader_charge_e": -1.46, "bader_charges_e": {"Rh1": -0.07, "C2": 0.03, "C6": 0.58, "O7": -1.29, "C8": 0.0, "C10": 0.66, "C11": 0.02, "O15": -1.36, "C16": 0.92, "O17": -1.13, "C18": 0.83, "O19": -1.12}, "work_function_eV": {"clean": 4.84, "with_it": 4.24}, "d_band_centre_of_the_bonded_atoms_when_clean_eV": -2.06, "largest_move_of_a_slab_atom_Å": 0.19, "wavenumbers_cm-1": "384i 17 41 46 53 59 73 105 113 140 143 150 150 165 167 172 206 279 303 355 385 393 424 434 439 469 486 491 501 564 612 619 826 916 939 980 994 1008 1012 1018 1163 1263 1307 1348 1353 1360 1407 1410 1421 1448 1531 1847 1954 2909 2929 2952 2976 3047 3052 3104", "structure_Å": "Rh1 0.00 0.00 1.04; C2 -0.21 -4.46 3.85; H3 -1.05 -3.76 3.91; H4 0.15 -4.69 4.87; H5 -0.61 -5.39 3.39; C6 0.86 -3.89 2.99; O7 0.47 -3.61 1.74; C8 2.13 -3.60 3.44; H9 2.34 -3.81 4.50; C10 3.19 -3.05 2.70; C11 4.53 -2.72 3.26; H12 4.78 -1.68 3.00; H13 5.30 -3.35 2.77; H14 4.58 -2.86 4.34; O15 3.03 -2.84 1.42; C16 -0.88 -0.63 2.57; O17 -1.45 -1.06 3.48; C18 1.63 0.86 1.73; O19 2.25 1.33 2.60; H20 0.54 -2.54 0.88; Si(s) 0.08 0.07 -1.47; Rh(s) 0.22 2.43 -0.80; Rh(s) 0.73 -2.16 -0.80; Rh(s) -1.91 -1.16 -0.60; Rh(s) 2.29 0.44 -0.36; Si(s) -1.75 1.25 0.17; Si(s) 0.48 -4.41 0.12; Si(s) 3.01 -1.78 0.07"}}, "run_times": ["a search for a fragment's poses with the learned potential PET-MAD (115 atoms): 1,617 s on 16 vCPUs (AMD EPYC).", "a search for a step's saddles with the learned potential PET-MAD (116 atoms): 5,296 s on 16 vCPUs (AMD EPYC).", "rev-vdW-DF2 search for a saddle and its ends in our DFT code, with the learned potential PET-MAD choosing the steps, 2 runs (116 atoms): 4,746 to 10,913 s each on 16 vCPUs (AMD EPYC, Intel Xeon).", "rev-vdW-DF2 relaxation of a slab in our DFT code (96 atoms): 34 s on 16 vCPUs (AMD EPYC).", "rev-vdW-DF2 single point on a slab in our DFT code, with a search for lower electronic states, 3 runs (96 to 116 atoms): 30 to 342 s each on 16 vCPUs (AMD EPYC, Intel Xeon).", "r²SCAN+rVV10 single point on a slab in our DFT code, with a search for lower electronic states, 2 runs (96 to 116 atoms): 138 to 490 s each on 16 vCPUs (AMD EPYC, Intel Xeon).", "optB88-vdW single point on a slab in our DFT code, with a search for lower electronic states, 2 runs (96 to 116 atoms): 26 to 47 s each on 16 vCPUs (AMD EPYC).", "RPBE single point on a slab in our DFT code, with a search for lower electronic states, 2 runs (96 to 116 atoms): 19 to 45 s each on 16 vCPUs (AMD EPYC, Intel Xeon).", "searches for saddles and their ends with a learned potential, and not DFT (116 atoms): 34 s on one shared H100.", "rev-vdW-DF2 relaxation of a held top in our DFT code, with the learned potential PET-MAD choosing the steps, 2 runs (116 atoms): 143 to 340 s each on 16 vCPUs (Intel Xeon).", "rev-vdW-DF2 force constants of an adsorbate by finite differences in our DFT code, 4 runs (116 atoms): 674 to 1,270 s each on 16 vCPUs (AMD EPYC, Intel Xeon)."]}